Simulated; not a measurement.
{"formula": "Rb3TaCl2F6", "space_group": "C2/m", "property": "effective masses", "method": {"name": "r²SCAN without spin–orbit coupling or phonons, as the bare bands' conductivity masses, averaged over each edge's carriers at 300 K", "program": "The DFT code and BoltzTraP2 26.3.1"}, "notes": ["A carrier's mass is the harmonic mean over directions.", "The distance to the next band is the least at one k-point, among the states within 0.1 eV of the edge.", "A density-of-states mass gives the effective density of states at 300 K, and can lie under the conductivity mass where a band isn't parabolic.", "Spin–orbit coupling on its heavy atoms can change the masses markedly.", "Values are capped at 50 mₑ. A heavier mass is only rough, and the interpolation's noise can make it far too light.", "The remaining notes are on the crystal's structure and ground state.", "The gap of a halide in r²SCAN is typically 25 to 35% too narrow, by our tests.", "With spin–orbit coupling a gap in r²SCAN is usually too narrow, so it needn't be nearer the real one than the gap without."], "caution": "Some of these results are doubtful; see the notes after them.", "structure": {"cell": {"a": 16.076, "b": 7.941, "c": 4.848, "beta": 83.73}, "sites": [["Rb", "2a", 0, 0, 0], ["Rb", "4f", 0.25, 0.25, 0.5], ["Ta", "2d", 0, 0.5, 0.5], ["Cl", "4i", 0.1951, 0, 1.0154], ["F", "4i", 0.3918, 0, 0.3692], ["F", "8j", 0.038, 0.3267, 0.245]], "relaxed_in": "r²SCAN", "starting_structure": "a calculated one from the Alexandria database"}, "values": {"electron_mass_mₑ": 31, "electron_masses_by_direction_mₑ": {"along c": 12, "along b": "over 50", "normal to the bc plane": "over 50"}, "electron_density_of_states_mass_mₑ": 13, "effective_density_of_conduction_states_at_300_K_per_cm3": 1.2e+21, "conduction_bottom_at": "Γ", "distance_to_the_next_conduction_band_eV": 0.02, "hole_mass_mₑ": 7.5, "hole_masses_by_direction_mₑ": {"along b": 5.1, "along c": 5.3, "normal to the bc plane": "over 50"}, "hole_density_of_states_mass_mₑ": 6.4, "effective_density_of_valence_states_at_300_K_per_cm3": 4.1e+20, "valence_top_at": "Γ", "distance_to_the_next_valence_band_eV": 0.03}, "ground_state": {"method": "r²SCAN", "program": "dft", "energy_above_hull_meV_per_atom": 57, "magnetic_order": "none"}, "notes_on_the_results": {"notes": ["Electrons, whose edge lies at Γ: 12.2 mₑ along c, 120 along b and 150 normal to the bc plane, with a harmonic mean of 30.9. Their density-of-states mass, with all bands and valleys, is 13.4 mₑ. At the edge's own wavevector, the next band lies 0.15 eV higher. Among the states within 0.1 eV of the edge, that vertical distance falls to about 0.02 eV.", "Holes, whose edge lies at Γ: 5.06 mₑ along b, 5.31 along c and 66 normal to the bc plane, with a harmonic mean of 7.48. Their density-of-states mass, with all bands and valleys, is 6.40 mₑ. At the edge's own wavevector, the next band lies 0.15 eV lower. Among the states within 0.1 eV of the edge, that vertical distance falls to about 0.03 eV."], "on_the_method": {"known_error": "We have no test on bands as narrow as its electrons' and holes', whose masses depend strongly on the functional, and whose real carriers often hop as small polarons."}}, "run_times": {"this_property": ["r²SCAN single point with band energies, 3 runs (12 atoms, 32 k-points): from 7 s (bands at 1 k-point) to 16 s (bands at 51 k-points) on 4 vCPUs (AMD EPYC), summing to 34 s.", "r²SCAN single point with band energies, 3 runs (12 atoms, 32 k-points): from 7 s (bands at 320 k-points) to 20 s (bands at 250 k-points) on 16 vCPUs, summing to 36 s.", "BoltzTraP2, band interpolation and Boltzmann transport (12 atoms, 8 bands, 293 irreducible k-points): 6 s on 4 vCPUs (AMD EPYC).", "Together these used 12 vCPU-minutes."]}}